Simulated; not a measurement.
{"what": "The least recoil energy that knocks O off a surface, as in sputtering and in the ion step of plasma atomic layer etching", "surface": "bare α-Al₂O₃(1-102)", "kick": "It's given to the O atom, along the outward normal.", "series": "Other records change the material, its ending, the modifier, its coverage, the kicked atoms or the angle.", "method": "Born–Oppenheimer molecular dynamics in plane-wave PAW DFT, with r²SCAN in VASP, a cutoff of 400 eV and no dipole correction. It has Γ alone, Gaussian smearing of 0.08 eV, whose free energy it follows, and the PAW files Al and O.", "search": "The kicked atoms are given one common velocity, and the rest start still, at 0 K. Velocity Verlet moves them on VASP's forces, with no thermostat and a time step that keeps each move under about 0.1 Å. As bonds stretch, the electrons are solved again from spin-polarised starts, and a lower state is taken. A trial near the threshold then goes back to about where that state became the lower. The energy that it still gains is added to the outward motion of the kicked atoms and their ligands. A trial ends once the leading atom has turned back, or has come clear, with whatever it carries, by 2.5 Å more than the covalent radii's sum and at least 4 Å, or by 0.8 Å less once it's over the whole slab and pulled by under 0.2 eV/Å. One that does neither in 1.6 ps or 700 steps, or that nears the slab's next image, counts as not leaving. One that is clear counts as leaving if it has energy to spare. That is its kinetic energy along the normal, less the binding that remains and the numerical drift of the total energy, of which a hot molecule, or one with atoms that weren't kicked, is charged only its rise's share. The binding comes from the slab and the fragment calculated apart, each neutral and as it stands. Kicks are tried until one that takes it off and one that doesn't lie within 6%. That assumes that a stronger kick never does less, which can fail where the atom runs into others or can take them with it. Where that seemed likely, a weaker kick was tried too.", "limits": "This is one site and one direction, and counts only the first flight. What leaves is taken to be neutral, and the electrons stay in their lowest state that was found. Their total spin is free to change, which a real flight may be too quick for, and would then cost more. There are no vibrations, which would spread the threshold, and no spin–orbit coupling, which would lower it for a heavy open-shell atom. It isn't the ion energy at which sputtering begins, since an ion passes on only part of its energy, and that has to be turned outwards.", "check_against_measurements": "Three thresholds in r²SCAN were checked against electron-beam damage. A threshold's largest part is the energy to free an atom, which was checked by 24 elements' cohesive energies, without zero-point or spin–orbit terms. In r²SCAN those are a mean of 0.36 eV (6%) off, and the differences between elements 0.51 eV (25%), of which 94% have the right sign. The three thresholds meet the marks that were set beforehand, and those differences miss theirs, of 20%. Neither check has a surface of this sort, so it's unchecked.", "slab": "Al₆₀O₉₀, over 122 Å². The slab was cut from the bulk crystal, with 3 layers of five planes, of which the lowest is held. Its back is bare and relaxed. Its lattice is r²SCAN+rVV10's, from our DFT code. Its free atoms were relaxed in r²SCAN in VASP, to a largest force of 0.03 eV/Å.", "threshold_in_r²SCAN": {"eV": 13.3, "between_eV": [12.95, 13.66], "found": "as the middle of those two kicks, to within 2.7%", "the_O_leaves_just_above_it_as": "O", "ratio_to_the_frozen_removal_energy": 1.32}, "the_kicked_atoms": {"about": "In r²SCAN, before the kick. Bonds are judged by distance, up to 1.25 times the covalent radii's sum, but none is counted between a compound's cations, and only one for an H on a non-metal. Bader's charges scatter by about 0.1 e between like atoms.", "kicked_mass_Da": 16.0, "depth_of_the_O_under_the_highest_atom_Å": 0.92, "bonds_to_the_rest_Å": {"O–Al": [1.87, 1.89, 1.97, 1.98]}, "Bader_charges_e": {"the_kicked_O": -1.67, "mean_of_the_atoms_that_hold_it": {"Al": 2.5}}, "the_slab's_gap_on_these_k_points_eV": 4.85}, "frozen_removal_energy": {"about": "The energy to take the kicked atoms far away with every atom frozen, theirs and the slab's, as single points on the r²SCAN structure. The slab and the free atoms are each neutral, and each the lowest that a few starting spins led to. The other methods start from r²SCAN's electronic states, and only rVV10 has long-range dispersion. Nothing relaxes, so it's more than a desorption energy.", "eV": {"r²SCAN": 10.08, "r²SCAN+rVV10": 10.18, "PBEsol": 10.1, "RPBE": 9.06, "HSE06": 9.63}, "the_methods": "agree that it costs energy", "spread_eV": 1.12, "spread_%_of_r²SCAN's": 11.1, "moments_in_r²SCAN_μB": {"free O": 2, "the slab that is left": 0.0}}, "trials_in_r²SCAN": [{"kick_eV": 12.95, "outcome": "the O turned back", "after_fs": 101, "steps_calculated": 62, "highest_rise_Å": 4.15, "gained_by_changes_of_spin_state_eV": 0.04, "drift_of_the_total_energy_%_of_the_kick": 1.1}, {"kick_eV": 13.66, "outcome": "O leaves", "after_fs": 109, "steps_calculated": 71, "highest_rise_Å": 5.57, "kinetic_energy_along_the_normal_eV": 0.36, "binding_that_remains_eV": 0.23, "spare_eV": 0.02, "gained_by_changes_of_spin_state_eV": 0.06, "drift_of_the_total_energy_%_of_the_kick": 0.9}, {"kick_eV": 14.41, "outcome": "O leaves", "after_fs": 75, "steps_calculated": 63, "highest_rise_Å": 5.34, "kinetic_energy_along_the_normal_eV": 1.6, "binding_that_remains_eV": 0.31, "spare_eV": 1.16, "gained_by_changes_of_spin_state_eV": 0.05, "drift_of_the_total_energy_%_of_the_kick": 0.9}], "the_slowest_flight_that_left": {"about": "In r²SCAN, after the kick of 13.66 eV. The rise, the kinetic energy and the pull are along the normal, for the centre of mass of the kicked atoms with any ligands that hung on them, less any that have broken away. Their moment is that within the PAW spheres, which hold only part of it.", "columns": ["fs", "rise_Å", "kinetic_energy_eV", "the_cell's_potential_energy_eV", "pull_back_eV_per_Å", "moment_μB"], "rows": [[4.26, 0.54, 12.49, 1.18, 3.75, 0.0], [8.84, 1.07, 10.17, 3.36, 4.65, 0.0], [13.08, 1.52, 8.07, 5.08, 4.78, 0.0], [18.97, 2.05, 5.68, 6.87, 3.8, 0.44], [26.0, 2.58, 4.03, 8.33, 2.23, 0.96], [32.81, 3.03, 3.06, 9.21, 2.12, 1.01], [42.47, 3.56, 2.02, 10.21, 1.77, 1.11], [54.51, 4.08, 1.24, 11.43, 1.2, 1.22], [67.0, 4.52, 0.82, 11.84, 0.76, 1.28], [84.7, 5.01, 0.54, 12.28, 0.43, 1.35], [105.7, 5.5, 0.38, 12.14, 0.22, 1.41]], "hardest_pull_eV_per_Å": 4.8, "at_a_rise_of_Å": 1.61, "as_O_comes_clear": {"angle_from_the_normal_deg": 21, "kinetic_energy_of_its_sideways_motion_eV": 0.05, "kinetic_energy_of_the_slab_eV": 1.26, "largest_move_of_an_atom_of_the_slab_Å": 1.01}}, "least_energy_of_a_particle_that_could_give_the_kick": {"about": "By the kinematics of one elastic head-on collision, from the r²SCAN threshold. They hold only for one direct hit from behind the atom, as by an electron that has crossed a thin foil, and aren't thresholds for a plasma's ions.", "an_ion_eV": {"He": 20.8, "Ne": 13.5, "Ar": 16.3, "Kr": 24.7, "Xe": 34.4}, "an_electron_keV": 89.2}, "tests_of_the_method": {"The frozen removal energy in r²SCAN on a shifted 2×2 mesh": {"eV": 10.13, "difference_eV": 0.05, "difference_%": 0.5}}, "structure": {"about": "In Å, with atoms counted from 0.", "cell": [[10.798, 0.0, 0.0], [0.674, 11.272, 0.0], [0.0, 0.0, 23.0]], "symbols": ["O", "O", "O", "O", "O", "O", "O", "O", "O", "O", "Al", "Al", "Al", "Al", "Al", "Al", "Al", "Al", "Al", "Al", "O", "O", "O", "O", "O", "O", "O", "O", "O", "O", "Al", "Al", "Al", "Al", "Al", "Al", "Al", "Al", "Al", "Al", "O", "O", "O", "O", "O", "O", "O", "O", "O", "O", "O", "O", "O", "O", "O", "O", "O", "O", "O", "O", "Al", "Al", "Al", "Al", "Al", "Al", "Al", "Al", "Al", "Al", "O", "O", "O", "O", "O", "O", "O", "O", "O", "O", "Al", "Al", "Al", "Al", "Al", "Al", "Al", "Al", "Al", "Al", "O", "O", "O", "O", "O", "O", "O", "O", "O", "O", "O", "O", "O", "O", "O", "O", "O", "O", "O", "O", "Al", "Al", "Al", "Al", "Al", "Al", "Al", "Al", "Al", "Al", "O", "O", "O", "O", "O", "O", "O", "O", "O", "O", "Al", "Al", "Al", "Al", "Al", "Al", "Al", "Al", "Al", "Al", "O", "O", "O", "O", "O", "O", "O", "O", "O", "O"], "positions": [[1.942, 0.214, 2.0], [4.371, 4.722, 2.0], [6.8, 9.231, 2.0], [8.556, 2.468, 2.0], [10.985, 6.977, 2.0], [2.412, 2.869, 2.0], [4.842, 7.378, 2.0], [6.597, 0.615, 2.0], [9.026, 5.124, 2.0], [0.657, 9.632, 2.0], [1.066, 1.7, 2.405], [3.495, 6.209, 2.405], [5.924, 10.718, 2.405], [7.68, 3.955, 2.405], [10.109, 8.464, 2.405], [4.136, 2.955, 2.405], [6.565, 7.464, 2.405], [8.32, 0.701, 2.405], [10.75, 5.21, 2.405], [2.38, 9.718, 2.405], [4.373, 1.151, 2.92], [6.802, 5.66, 2.92], [9.231, 10.169, 2.92], [10.987, 3.405, 2.92], [2.618, 7.914, 2.92], [4.287, 9.924, 2.92], [6.042, 3.16, 2.92], [8.472, 7.669, 2.92], [10.227, 0.906, 2.92], [1.858, 5.415, 2.92], [2.884, 0.315, 3.686], [5.314, 4.824, 3.686], [7.743, 9.333, 3.686], [9.498, 2.569, 3.686], [1.129, 7.078, 3.686], [1.978, 3.712, 3.686], [4.408, 8.221, 3.686], [6.163, 1.457, 3.686], [8.592, 5.966, 3.686], [11.021, 10.475, 3.686], [1.775, 1.754, 4.135], [4.204, 6.263, 4.135], [6.633, 10.772, 4.135], [8.389, 4.008, 4.135], [10.818, 8.517, 4.135], [3.79, 3.577, 4.135], [6.22, 8.086, 4.135], [7.975, 1.322, 4.135], [10.404, 5.831, 4.135], [2.035, 10.34, 4.135], [5.487, 1.725, 5.412], [7.915, 6.233, 5.412], [10.344, 10.743, 5.412], [1.302, 3.979, 5.412], [3.731, 8.488, 5.412], [4.154, 11.169, 5.412], [5.91, 4.406, 5.412], [8.339, 8.915, 5.412], [10.094, 2.151, 5.412], [1.725, 6.66, 5.412], [4.408, 3.182, 5.805], [6.837, 7.691, 5.805], [8.593, 0.928, 5.805], [11.022, 5.437, 5.805], [2.653, 9.945, 5.804], [1.105, 2.053, 5.805], [3.535, 6.562, 5.805], [5.964, 11.071, 5.805], [7.719, 4.307, 5.805], [10.149, 8.816, 5.805], [1.234, 0.345, 6.498], [3.663, 4.854, 6.498], [6.092, 9.363, 6.498], [7.848, 2.6, 6.498], [10.277, 7.109, 6.498], [2.911, 2.35, 6.498], [5.34, 6.859, 6.498], [7.096, 0.096, 6.498], [9.525, 4.604, 6.498], [1.156, 9.113, 6.498], [2.167, 4.021, 7.191], [4.596, 8.53, 7.191], [6.351, 1.767, 7.191], [8.781, 6.276, 7.191], [11.209, 10.785, 7.191], [3.04, 0.643, 7.191], [5.468, 5.151, 7.191], [7.898, 9.66, 7.191], [9.653, 2.897, 7.191], [1.284, 7.405, 7.191], [3.517, 9.988, 7.583], [5.273, 3.225, 7.583], [7.702, 7.734, 7.583], [9.457, 0.97, 7.583], [1.088, 5.479, 7.583], [4.85, 0.543, 7.584], [7.279, 5.052, 7.584], [9.708, 9.561, 7.584], [0.665, 2.798, 7.584], [3.094, 7.307, 7.584], [2.37, 0.941, 8.861], [4.8, 5.45, 8.861], [7.229, 9.959, 8.861], [8.984, 3.195, 8.861], [0.615, 7.704, 8.861], [2.784, 3.627, 8.861], [5.213, 8.136, 8.861], [6.969, 1.373, 8.861], [9.398, 5.881, 8.861], [1.029, 10.39, 8.861], [1.261, 2.38, 9.31], [3.69, 6.889, 9.31], [5.446, 0.126, 9.31], [7.875, 4.635, 9.31], [10.304, 9.144, 9.31], [2.841, 10.256, 9.31], [4.596, 3.492, 9.31], [7.025, 8.001, 9.31], [8.781, 1.238, 9.31], [0.411, 5.747, 9.31], [4.717, 1.789, 10.076], [7.146, 6.298, 10.076], [9.575, 10.806, 10.076], [0.533, 4.043, 10.076], [2.962, 8.552, 10.076], [4.63, 10.562, 10.076], [6.385, 3.798, 10.076], [8.814, 8.307, 10.076], [10.57, 1.543, 10.076], [2.201, 6.052, 10.076], [3.08, 0.994, 10.589], [5.509, 5.503, 10.59], [7.938, 10.012, 10.59], [9.693, 3.249, 10.59], [1.324, 7.757, 10.59], [2.438, 4.249, 10.59], [4.867, 8.757, 10.59], [6.622, 1.994, 10.59], [9.052, 6.502, 10.59], [0.682, 11.012, 10.59], [2.204, 2.482, 10.996], [4.633, 6.991, 10.996], [6.389, 0.228, 10.996], [8.818, 4.736, 10.996], [11.246, 9.246, 10.996], [2.407, 11.099, 10.996], [4.162, 4.335, 10.996], [6.592, 8.845, 10.996], [8.347, 2.081, 10.996], [10.776, 6.59, 10.996]], "held_atoms": [0, 1, 2, 3, 4, 5, 6, 7, 8, 9, 10, 11, 12, 13, 14, 15, 16, 17, 18, 19, 20, 21, 22, 23, 24, 25, 26, 27, 28, 29, 30, 31, 32, 33, 34, 35, 36, 37, 38, 39, 40, 41, 42, 43, 44, 45, 46, 47, 48, 49], "kicked_atoms": [120], "direction_of_the_kick": [0, 0, 1], "moves_of_over_0.2_Å_by_the_end_of_the_trial_at_13.66_eV": {"O 107": [-0.12, 0.07, 0.16], "Al 115": [0.05, 0.18, 0.13], "O 120": [-0.06, -0.43, 5.57], "Al 130": [-0.15, 0.04, 1.0], "Al 137": [0.05, -0.02, 0.25], "O 145": [-0.07, 0.03, 0.21]}}, "run_times": ["r²SCAN relaxation in VASP (150 atoms): 300 s on 32 vCPUs (AMD EPYC).", "single point in VASP (r²SCAN), 6 runs (149 to 150 atoms): 102 to 1,472 s each on 32 vCPUs (AMD EPYC, Intel Xeon).", "single points of a free atom or molecule in VASP, in several spin states (r²SCAN) (1 atoms): 37 s on 16 vCPUs (AMD EPYC).", "a leg of a r²SCAN trajectory in VASP, 5 runs (150 atoms): 1,936 to 4,590 s each on 32 vCPUs (AMD EPYC, Intel Xeon).", "single points in VASP (r²SCAN, r²SCAN+rVV10, PBEsol, RPBE), 2 runs (149 to 150 atoms): 150 to 157 s each on 32 vCPUs (AMD EPYC, Intel Xeon).", "single points of a free atom or molecule in VASP, in several spin states (r²SCAN, r²SCAN+rVV10, PBEsol, RPBE) (1 atoms): 45 s on 16 vCPUs (AMD EPYC).", "r²SCAN single point in VASP, with Bader's charges by critic2 (150 atoms): 122 s on 32 vCPUs (AMD EPYC).", "single points in VASP (r²SCAN, HSE06), 2 runs (149 to 150 atoms): 521 to 899 s each on 32 vCPUs (AMD EPYC, Intel Xeon).", "single points of a free atom or molecule in VASP, in several spin states (r²SCAN, HSE06) (1 atoms): 55 s on 16 vCPUs (AMD EPYC)."]}